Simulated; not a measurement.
{"formula": "Y2FeB10", "space_group": "Pbam", "property": "magnetic ground state among collinear orders", "method": {"name": "r²SCAN", "program": "dft", "known_error": "On metals of V to Ni other than oxides and halides in our tests, it told rightly whether a magnet has a net moment or is an antiferromagnet in 82 of 96, made strong magnets' net moments 14% too large on average, and gave moments to 13 of 22 that have no magnetic order. Its competing phases and elements may have used any of our builds. Put on one zero, their energies agreed within 0.13 meV per atom in nine of ten, but about one magnetic run in fifty ended in another state."}, "notes": ["r²SCAN puts the magnetic metals Cr, Fe and Co too low in energy beside many of their compounds, so one that has been made can seem unstable, most of all where that element is among its competing phases."], "structure": {"cell": {"a": 5.566, "b": 11.073, "c": 4.141}, "sites": [["Y", "4g", 0.2153, 0.3711, 0], ["Fe", "2b", 0, 0, 0.5], ["B", "4h", 0.0317, 0.1855, 0.5], ["B", "4h", 0.1289, 0.5391, 0.5], ["B", "4h", 0.1561, 0.6982, 0.5], ["B", "8i", 0.2037, 0.1132, 0.2014]], "relaxed_in": "r²SCAN", "starting_structure": "a calculated one from the Alexandria database"}, "values": {"magnetic_order": "none", "kind_of_order_is_decided_in_this_method": true, "net_moment_μB_per_formula_unit": 0.0}, "ground_state": {"method": "r²SCAN", "program": "dft", "energy_above_hull_meV_per_atom": 18}, "notes_on_the_results": {"notes": ["No lower state came from starting with parallel or opposed spins. The first, coarse run had moments, which died in the relaxation."]}}